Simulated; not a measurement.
{"formula": "LaIn(AsO4)2", "space_group": "I-4", "property": "electronic permittivity and Born charges", "method": {"name": "HSE06 perturbation theory, with the ions held, on the structure from r²SCAN", "program": "dft", "known_error": "In our tests of HSE06 on 19 crystals without moments, the electronic permittivity was typically 2% from the measured one, and at worst 35% too low."}, "notes": ["The indices and the reflectance, at normal incidence, hold well below the gap and above the vibrations, and the polarisability is by Clausius and Mossotti's relation. A single permittivity is a mean over directions, and the single index and the reflectance follow from the mean electronic permittivity. The principal indices are listed lowest first, and the birefringence is their spread.", "Tensors have x along a and y in the plane of a and b, and a Born tensor is that of the atom at its site's listed position, with a row for each direction of the field. An element's sites are numbered in the structure's order.", "The structure's stability wasn't tested in HSE06.", "The remaining notes are on the crystal's structure and ground state.", "The gap in r²SCAN is typically 20 to 30% too narrow, by our tests."], "structure": {"cell": {"a": 5.015, "c": 11.577}, "sites": [["La", "2a", 0, 0, 0], ["In", "2c", 0, 0.5, 0.25], ["As", "2b", 0, 0, 0.5], ["As", "2d", 0, 0.5, 0.75], ["O", "8g", 0.1339, 0.2489, 0.4194], ["O", "8g", 0.1581, 0.7505, 0.8223]], "relaxed_in": "r²SCAN", "starting_structure": "a calculated one from the Alexandria database"}, "values": {"electronic_permittivity": 3.79, "refractive_index": 1.95, "principal_refractive_indices": [1.922, 1.961, 1.961], "birefringence": 0.039, "reflectance_below_the_gap": 0.103, "electronic_polarisability_Å3_per_formula_unit": 16.8, "electronic_permittivity_tensor": [[3.85, 0, 0], [0, 3.85, 0], [0, 0, 3.69]], "born_charges_e": [{"site": "La", "mean": 4.27, "tensor": [[4.31, 0.02, 0], [-0.02, 4.31, 0], [0, 0, 4.19]]}, {"site": "In", "mean": 4.06, "tensor": [[4.05, 0.01, 0], [-0.01, 4.05, 0], [0, 0, 4.07]]}, {"site": "As1", "mean": 3.9, "tensor": [[4.0, -0.07, 0], [0.07, 4.0, 0], [0, 0, 3.72]]}, {"site": "As2", "mean": 3.97, "tensor": [[4.18, -0.02, 0], [0.02, 4.18, 0], [0, 0, 3.54]]}, {"site": "O1", "mean": -2.05, "tensor": [[-2.01, -0.57, -0.01], [-0.63, -2.22, 0.39], [0.09, 0.48, -1.92]]}, {"site": "O2", "mean": -2.0, "tensor": [[-1.85, -0.53, -0.06], [-0.51, -2.19, -0.51], [-0.08, -0.54, -1.96]]}]}, "ground_state": {"method": "r²SCAN", "program": "dft", "energy_above_hull_meV_per_atom": 67, "magnetic_order": "none"}, "run_times": {"this_property": ["HSE06 single point (12 atoms, 32 k-points): 15 s on 16 vCPUs (Intel Xeon).", "HSE06 DFPT permittivity and Born charges with their ground state (12 atoms, 32 k-points, further k-points of its own for the field's response): 49 s on 16 vCPUs (Intel Xeon).", "Together these used 17 vCPU-minutes."]}}